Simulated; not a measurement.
{"material": "Pnnm CrB₄(001) on P6₃/mmc V₂AlC(0001)", "family": "joints between two conductors", "design": {"substrate": "V2AlC", "film": "CrB4", "fit": 1}, "method": "One abrupt interface between two stoichiometric slabs in vacuum, at 0 K, with the film strained to the substrate. Indices are on the axes of each space group's standard setting. Each crystal was relaxed beforehand in r²SCAN+rVV10 in VASP. The learned potential PET-MAD ranked its faces and endings, and with D3 chose the arrangement, and but for magnetic metals and some other magnets set the film's thinning and inner displacements and each slab's far face, which DFT holds as they are. r²SCAN+rVV10 in our DFT code (PAW, 480 eV, dipole correction) relaxed up to 6 Å on each side of the interface, and the same atoms of each slab alone, for up to three pairs of endings. The values are those of the pair with the highest work of separation less the cost of its two cuts, which is the potential's less what the bare slabs gain in DFT.", "check_against_measurements": {"summary": "The works were compared with published values for 30 pairs. The 6 pairs of solid elements, whose values rest on estimated surface energies, were 0.27 J/m² off (root mean square), but the 24 of a metal on a carbide, nitride or boride, mostly measured as liquid drops and then raised by 28% (the median by which the solid metals' calculated surface energies exceed their liquids' measured surface tensions), were 1.3 J/m² too high on average, and their differences hardly beat predicting none (1.15 against 1.26 J/m²). The work functions of 41 faces, nearly all of elements, were 0.31 eV off, and 0.11 eV too low on average. Works between other compounds, and the distance, are unchecked. About a fifth of the library was added after this comparison: most of its magnets, ordered alloys and semimetals, every crystal of over 24 atoms, and those with Pr, Nd or a noble gas.", "properties": {"work of separation": {"bar": "missed, with an error in a change of 1.18 J/m², against a bar of 0.45 and 1.44 for predicting no change", "least_change_taken_as_resolved": "1.45 J/m²"}, "contact potential": {"bar": "missed, with an error in a change of 0.41 eV, against a bar of 0.30 and 0.82 for predicting no change", "least_change_taken_as_resolved": "0.45 eV"}}}, "warnings": ["Nothing tests how far the two crystals would react in time, or whether this interface could be grown. Other faces, endings or oxygen contents can give very different values."], "substrate": {"formula": "V2AlC", "space_group": "P6_3/mmc", "lattice_lengths_A": [2.88, 2.88, 13.097], "face": "(0001)", "cells_in_the_ending": 1, "outer_planes_before_relaxing": "V, C at 1.1 Å, V at 2.3 Å", "on_the_relaxed_bare_face": "each element's outermost atom lies at a depth of 0.0 Å for V, 1.0 Å for C and 4.4 Å for Al", "bare_work_function_eV": 4.9}, "film": {"formula": "CrB4", "space_group": "Pnnm", "lattice_lengths_A": [4.706, 5.452, 2.845], "face": "(001)", "cells_in_the_ending": 1, "outer_planes_before_relaxing": "CrB₄, CrB₄ at 1.4 Å, CrB₄ at 2.8 Å", "on_the_relaxed_bare_face": "each element's outermost atom lies at a depth of 0.0 Å for B and 0.1 Å for Cr", "note": "The lattice lengths are the unstrained crystal's, and the bare levels the strained film's.", "bare_work_function_eV": 5.04}, "fit": "4 cells of CrB₄(001) on 13 of V₂AlC(0001), with [2-10] along [7-5-20], in 93.4 Å² and 244 atoms; the film is strained by −4.5% and −4.8% in the plane and +3.4% along its normal", "values": {"work_of_separation_J_per_m2": 5.7, "shortest_distance_across_A": 2.11, "contact_potential_eV": 0.14}, "standard_errors": {}, "definitions": {"work_of_separation_J_per_m2": "The energy to part the interface into two relaxed slabs, with the film still strained.", "shortest_distance_across_A": "The shortest distance between an atom of the substrate and one of the film.", "contact_potential_eV": "The film's work function less the substrate's, on the bare faces that join."}, "search": ["the learned potential PET-MAD, with D3's dispersion, relaxed 32 placings of 2 pairs of endings, and has a work of separation of 6.22 J/m² for this one", "V₂AlC ends, before relaxing and in one cell of its face, in V, C at 1.1 Å, V at 2.3 Å", "CrB₄ ends, before relaxing and in one cell of its face, in CrB₄, CrB₄ at 1.4 Å, CrB₄ at 2.8 Å"], "other_endings": [], "bonding": "shortest distance across 2.11 Å (B–V, the film's atom first); contacts within 1.17 times their covalent radii and 0.7 Å of both atoms' shortest: B–V 34.3 per nm² at 2.11–2.76 Å, Cr–V 8.6 per nm² at 2.22–2.99 Å", "structure": {"cell_A": [[-2.88, 9.976, 0.0], [-7.199, -7.482, 0.0], [0.0, 0.0, 35.84]], "symbols": "Al V C V Al V C V Al V C V Al V C V Al V C V Al V C V Al V C V Al V C V Al V C V Al V C V Al V C V Al V C V Al V C V Al V C V Al V C V Al V C V Al V C V Al V C V Al V C V Al V C V Al V C V Al V C V Al V C V Al V C V Al V C V Al V C V Cr B B B B Cr B B B B Cr B B B B Cr B B B B Cr B B B B Cr B B B B Cr B B B B Cr B B B B Cr B B B B Cr B B B B Cr B B B B Cr B B B B Cr B B B B Cr B B B B Cr B B B B Cr B B B B Cr B B B B Cr B B B B Cr B B B B Cr B B B B Cr B B B B Cr B B B B Cr B B B B Cr B B B B Cr B B B B Cr B B B B Cr B B B B Cr B B B B", "substrate_atoms": 104, "positions_from_the_learned_potential_A": [[-5.76, -3.32, 7.12], [-4.32, -4.15, 9.32], [-5.76, -4.98, 10.44], [-5.76, -3.32, 11.58], [-4.32, -4.16, 13.72], [-5.75, -3.34, 15.88], [-5.78, -5.01, 17.06], [-4.33, -4.16, 18.18], [-7.2, -0.83, 7.12], [-5.76, -1.66, 9.32], [-7.2, -2.49, 10.44], [-7.2, -0.83, 11.58], [-5.76, -1.66, 13.72], [-7.21, -0.8, 15.87], [-7.2, -2.46, 16.95], [-5.74, -1.57, 18.01], [-8.64, 1.67, 7.12], [-7.2, 0.83, 9.32], [-8.64, 0.0, 10.44], [-8.64, 1.67, 11.58], [-7.2, 0.83, 13.72], [-8.63, 1.64, 15.88], [-8.61, -0.0, 17.01], [-7.16, 0.91, 18.23], [-4.32, -0.83, 7.12], [-2.88, -1.66, 9.32], [-4.32, -2.49, 10.44], [-4.32, -0.83, 11.58], [-2.88, -1.66, 13.72], [-4.29, -0.83, 15.86], [-4.32, -2.5, 16.99], [-2.93, -1.7, 18.24], [-5.76, 1.67, 7.12], [-4.32, 0.83, 9.32], [-5.76, 0.0, 10.44], [-5.76, 1.67, 11.58], [-4.32, 0.83, 13.72], [-5.74, 1.67, 15.87], [-5.76, 0.06, 16.94], [-4.28, 0.78, 18.13], [-7.2, 4.16, 7.12], [-5.76, 3.33, 9.32], [-7.2, 2.5, 10.44], [-7.2, 4.16, 11.58], [-5.76, 3.33, 13.72], [-7.24, 4.17, 15.89], [-7.19, 2.49, 16.98], [-5.74, 3.37, 18.02], [-2.88, 1.67, 7.12], [-1.44, 0.83, 9.32], [-2.88, 0.0, 10.44], [-2.88, 1.67, 11.58], [-1.44, 0.83, 13.72], [-2.86, 1.66, 15.88], [-2.86, -0.01, 17.01], [-1.45, 0.8, 18.23], [-4.32, 4.16, 7.12], [-2.88, 3.33, 9.32], [-4.32, 2.5, 10.44], [-4.32, 4.16, 11.58], [-2.88, 3.33, 13.72], [-4.29, 4.17, 15.88], [-4.29, 2.49, 17.01], [-2.82, 3.26, 18.1], [-5.76, 6.65, 7.12], [-4.32, 5.82, 9.32], [-5.76, 4.99, 10.44], [-5.76, 6.65, 11.58], [-4.32, 5.82, 13.72], [-5.79, 6.65, 15.87], [-5.79, 5.01, 16.95], [-4.37, 5.87, 18.14], [-7.2, -5.81, 7.12], [-8.64, 3.33, 9.32], [-7.2, -7.48, 10.44], [-7.2, -5.82, 11.58], [-8.64, 3.33, 13.72], [-7.2, -5.84, 15.91], [-2.89, 9.94, 17.01], [-8.65, 3.21, 18.14], [-1.44, 4.16, 7.12], [-7.2, -4.15, 9.32], [-1.44, 2.5, 10.44], [-1.44, 4.16, 11.58], [-7.2, -4.16, 13.72], [-1.44, 4.15, 15.87], [-1.42, 2.46, 17.01], [-7.21, -4.07, 18.1], [-2.88, 6.65, 7.12], [-8.64, -1.66, 9.32], [-2.88, 4.99, 10.44], [-2.88, 6.65, 11.58], [-8.64, -1.66, 13.72], [-2.88, 6.61, 15.86], [-2.87, 4.98, 17.05], [-8.64, -1.66, 18.14], [-1.44, -0.83, 7.12], [-2.88, 8.31, 9.32], [-4.32, 7.49, 10.44], [-1.44, -0.83, 11.58], [-2.88, 8.31, 13.72], [-1.46, -0.83, 15.88], [-4.38, 7.46, 16.93], [-2.95, 8.19, 18.02], [-6.43, -2.05, 28.67], [-4.29, 7.58, 28.65], [-4.61, -1.08, 28.67], [-5.65, 6.7, 28.72], [-3.25, -0.2, 28.72], [-3.01, -1.74, 27.37], [-2.19, 0.13, 27.38], [-3.84, -3.6, 27.38], [-4.92, -2.19, 27.35], [-3.98, 8.69, 27.34], [-6.43, -2.05, 25.91], [-4.33, 7.66, 25.89], [-4.58, -1.16, 25.89], [-5.72, 6.74, 25.89], [-3.18, -0.24, 25.89], [-3.01, -1.74, 24.43], [-2.2, 0.14, 24.43], [-3.82, -3.62, 24.43], [-4.92, -2.18, 24.43], [-3.99, 8.68, 24.43], [-6.42, -2.04, 22.96], [-4.34, 7.67, 22.95], [-4.57, -1.17, 22.94], [-5.72, 6.75, 22.94], [-3.18, -0.25, 22.94], [-3.0, -1.74, 21.42], [-2.21, 0.14, 21.48], [-3.79, -3.6, 21.45], [-4.91, -2.17, 21.46], [-3.98, 8.67, 21.47], [-6.46, -2.12, 20.1], [-4.29, 7.65, 19.96], [-4.56, -1.15, 19.95], [-5.73, 6.72, 19.88], [-3.12, -0.21, 19.94], [-2.83, 1.69, 28.67], [-7.89, 3.84, 28.65], [-1.01, 2.66, 28.67], [-9.25, 2.96, 28.72], [-6.85, -3.94, 28.72], [-6.61, -5.48, 27.37], [-5.79, -3.61, 27.38], [-0.24, 0.14, 27.38], [-1.32, 1.55, 27.35], [-7.58, 4.95, 27.34], [-2.83, 1.69, 25.91], [-7.93, 3.92, 25.89], [-0.98, 2.58, 25.89], [-9.32, 3.0, 25.89], [-6.78, -3.98, 25.89], [-6.61, -5.48, 24.43], [-5.8, -3.6, 24.43], [-0.22, 0.12, 24.43], [-1.32, 1.56, 24.43], [-7.59, 4.94, 24.43], [-2.84, 1.69, 22.99], [-7.91, 3.91, 22.99], [-0.99, 2.58, 22.99], [-9.29, 2.98, 23.0], [-6.81, -3.95, 23.0], [-6.61, -5.47, 21.67], [-5.8, -3.59, 21.53], [-0.24, 0.14, 21.53], [-1.32, 1.56, 21.52], [-7.57, 4.96, 21.51], [-2.86, 1.73, 20.16], [-7.94, 3.98, 20.15], [-0.97, 2.53, 20.07], [-9.34, 3.1, 20.17], [-6.81, -4.03, 20.19], [-6.07, 4.81, 28.67], [-8.25, -3.02, 28.65], [-4.25, 5.78, 28.67], [-2.41, 3.58, 28.72], [-2.89, 6.66, 28.72], [-2.65, 5.12, 27.37], [-9.02, -0.5, 27.38], [-3.48, 3.26, 27.38], [-4.56, 4.67, 27.35], [-7.94, -1.91, 27.34], [-6.07, 4.81, 25.91], [-8.29, -2.94, 25.89], [-4.22, 5.7, 25.89], [-2.48, 3.62, 25.89], [-2.82, 6.62, 25.89], [-2.65, 5.12, 24.43], [-9.04, -0.48, 24.43], [-3.46, 3.24, 24.43], [-4.56, 4.68, 24.43], [-7.95, -1.92, 24.43], [-6.07, 4.81, 22.98], [-8.28, -2.91, 22.98], [-4.23, 5.71, 22.99], [-2.46, 3.62, 23.0], [-2.84, 6.63, 22.97], [-2.65, 5.13, 21.59], [-9.07, -0.48, 21.45], [-3.47, 3.24, 21.56], [-4.56, 4.66, 21.54], [-7.95, -1.91, 21.49], [-6.04, 4.78, 20.12], [-8.3, -2.98, 20.05], [-4.23, 5.71, 20.24], [-2.44, 3.59, 20.22], [-2.85, 6.61, 19.89], [-2.47, 8.55, 28.67], [-4.65, 0.72, 28.65], [-7.85, 2.04, 28.67], [-6.01, -0.16, 28.72], [-6.49, 2.92, 28.72], [-6.25, 1.38, 27.37], [-5.43, 3.25, 27.38], [-7.08, -0.48, 27.38], [-8.16, 0.93, 27.35], [-4.34, 1.83, 27.34], [-2.47, 8.55, 25.91], [-4.69, 0.8, 25.89], [-7.82, 1.96, 25.89], [-6.08, -0.12, 25.89], [-6.42, 2.88, 25.89], [-6.25, 1.38, 24.43], [-5.44, 3.26, 24.43], [-7.06, -0.5, 24.43], [-8.16, 0.94, 24.43], [-4.35, 1.82, 24.43], [-2.48, 8.55, 22.97], [-4.69, 0.79, 22.98], [-7.81, 1.93, 22.98], [-6.08, -0.12, 22.95], [-6.43, 2.87, 22.97], [-6.26, 1.36, 21.47], [-5.46, 3.24, 21.51], [-7.04, -0.51, 21.44], [-8.15, 0.91, 21.52], [-4.36, 1.84, 21.55], [-9.63, 1.15, 20.14], [-4.63, 0.77, 20.24], [-7.88, 2.03, 20.15], [-5.99, -0.14, 19.91], [-6.49, 2.88, 20.02]], "relaxed_positions_A": [[-5.76, -3.32, 7.12], [-4.32, -4.15, 9.32], [-5.76, -4.98, 10.44], [-5.76, -3.32, 11.58], [-4.32, -4.16, 13.72], [-5.76, -3.33, 15.89], [-5.78, -5.0, 17.06], [-4.33, -4.14, 18.18], [-7.2, -0.83, 7.12], [-5.76, -1.66, 9.32], [-7.2, -2.49, 10.44], [-7.2, -0.83, 11.58], [-5.76, -1.66, 13.72], [-7.21, -0.79, 15.88], [-7.2, -2.45, 16.96], [-5.75, -1.57, 18.03], [-8.64, 1.67, 7.12], [-7.2, 0.83, 9.32], [-8.64, 0.0, 10.44], [-8.64, 1.67, 11.58], [-7.2, 0.83, 13.72], [-8.63, 1.66, 15.89], [-8.6, 0.02, 17.03], [-7.12, 0.94, 18.27], [-4.32, -0.83, 7.12], [-2.88, -1.66, 9.32], [-4.32, -2.49, 10.44], [-4.32, -0.83, 11.58], [-2.88, -1.66, 13.72], [-4.29, -0.82, 15.86], [-4.33, -2.49, 16.99], [-2.94, -1.69, 18.23], [-5.76, 1.67, 7.12], [-4.32, 0.83, 9.32], [-5.76, 0.0, 10.44], [-5.76, 1.67, 11.58], [-4.32, 0.83, 13.72], [-5.75, 1.68, 15.87], [-5.74, 0.06, 16.95], [-4.26, 0.8, 18.11], [-7.2, 4.16, 7.12], [-5.76, 3.33, 9.32], [-7.2, 2.5, 10.44], [-7.2, 4.16, 11.58], [-5.76, 3.33, 13.72], [-7.23, 4.17, 15.89], [-7.18, 2.51, 17.0], [-5.72, 3.36, 18.04], [-2.88, 1.67, 7.12], [-1.44, 0.83, 9.32], [-2.88, 0.0, 10.44], [-2.88, 1.67, 11.58], [-1.44, 0.83, 13.72], [-2.85, 1.66, 15.87], [-2.85, -0.01, 17.0], [-1.43, 0.81, 18.22], [-4.32, 4.16, 7.12], [-2.88, 3.33, 9.32], [-4.32, 2.5, 10.44], [-4.32, 4.16, 11.58], [-2.88, 3.33, 13.72], [-4.3, 4.18, 15.87], [-4.29, 2.48, 16.98], [-2.85, 3.26, 18.1], [-5.76, 6.65, 7.12], [-4.32, 5.82, 9.32], [-5.76, 4.99, 10.44], [-5.76, 6.65, 11.58], [-4.32, 5.82, 13.72], [-5.79, 6.66, 15.86], [-5.79, 5.01, 16.96], [-4.39, 5.88, 18.12], [-7.2, -5.81, 7.12], [-8.64, 3.33, 9.32], [-7.2, -7.48, 10.44], [-7.2, -5.82, 11.58], [-8.64, 3.33, 13.72], [-7.19, -5.83, 15.91], [-2.88, 9.95, 17.03], [-8.63, 3.24, 18.17], [-1.44, 4.16, 7.12], [-7.2, -4.15, 9.32], [-1.44, 2.5, 10.44], [-1.44, 4.16, 11.58], [-7.2, -4.16, 13.72], [-1.44, 4.16, 15.88], [-1.43, 2.47, 17.01], [-7.22, -4.08, 18.14], [-2.88, 6.65, 7.12], [-8.64, -1.66, 9.32], [-2.88, 4.99, 10.44], [-2.88, 6.65, 11.58], [-8.64, -1.66, 13.72], [-2.87, 6.63, 15.86], [-2.87, 4.99, 17.06], [-8.65, -1.64, 18.15], [-1.44, -0.83, 7.12], [-2.88, 8.31, 9.32], [-4.32, 7.49, 10.44], [-1.44, -0.83, 11.58], [-2.88, 8.31, 13.72], [-1.44, -0.83, 15.88], [-4.37, 7.47, 16.92], [-2.95, 8.19, 18.05], [-6.46, -2.06, 28.69], [-4.32, 7.56, 28.67], [-4.63, -1.1, 28.68], [-5.67, 6.68, 28.74], [-3.28, -0.21, 28.73], [-3.04, -1.75, 27.38], [-2.21, 0.11, 27.4], [-3.86, -3.62, 27.4], [-4.95, -2.2, 27.36], [-4.01, 8.67, 27.35], [-6.46, -2.06, 25.92], [-4.35, 7.65, 25.9], [-4.6, -1.18, 25.9], [-5.74, 6.72, 25.91], [-3.21, -0.25, 25.9], [-3.04, -1.75, 24.44], [-2.23, 0.13, 24.45], [-3.84, -3.64, 24.45], [-4.94, -2.2, 24.44], [-4.01, 8.66, 24.44], [-6.45, -2.06, 23.0], [-4.36, 7.65, 22.97], [-4.6, -1.18, 22.96], [-5.74, 6.72, 22.96], [-3.21, -0.25, 22.96], [-3.02, -1.75, 21.46], [-2.21, 0.14, 21.51], [-3.83, -3.64, 21.47], [-4.93, -2.2, 21.49], [-4.0, 8.66, 21.5], [-6.48, -2.14, 20.13], [-4.34, 7.74, 19.94], [-4.56, -1.2, 19.96], [-5.76, 6.71, 19.88], [-3.13, -0.22, 19.95], [-2.86, 1.68, 28.69], [-7.92, 3.82, 28.67], [-1.04, 2.64, 28.68], [-9.27, 2.94, 28.74], [-6.88, -3.95, 28.73], [-6.64, -5.49, 27.38], [-5.81, -3.63, 27.4], [-0.26, 0.12, 27.4], [-1.35, 1.54, 27.36], [-7.61, 4.93, 27.35], [-2.86, 1.68, 25.92], [-7.95, 3.9, 25.9], [-1.0, 2.56, 25.9], [-9.34, 2.98, 25.91], [-6.81, -4.0, 25.9], [-6.64, -5.49, 24.44], [-5.83, -3.61, 24.45], [-0.24, 0.11, 24.45], [-1.34, 1.55, 24.44], [-7.61, 4.92, 24.44], [-2.86, 1.68, 23.02], [-7.94, 3.89, 23.01], [-1.01, 2.58, 23.01], [-9.33, 2.96, 23.02], [-6.83, -3.97, 23.02], [-6.63, -5.49, 21.69], [-5.81, -3.62, 21.56], [-0.28, 0.12, 21.57], [-1.34, 1.57, 21.55], [-7.61, 4.94, 21.56], [-2.9, 1.72, 20.17], [-7.99, 3.99, 20.17], [-0.96, 2.45, 20.04], [-9.41, 3.11, 20.17], [-6.82, -4.06, 20.21], [-6.1, 4.79, 28.69], [-8.28, -3.03, 28.67], [-4.28, 5.76, 28.68], [-2.43, 3.57, 28.74], [-2.92, 6.64, 28.73], [-2.68, 5.11, 27.38], [-9.05, -0.51, 27.4], [-3.5, 3.24, 27.4], [-4.59, 4.66, 27.36], [-7.97, -1.93, 27.35], [-6.1, 4.79, 25.92], [-8.31, -2.95, 25.9], [-4.24, 5.68, 25.9], [-2.5, 3.61, 25.91], [-2.85, 6.6, 25.9], [-2.68, 5.11, 24.44], [-9.07, -0.5, 24.45], [-3.48, 3.22, 24.45], [-4.58, 4.66, 24.44], [-7.97, -1.94, 24.44], [-6.09, 4.79, 23.01], [-8.3, -2.94, 22.99], [-4.25, 5.69, 23.01], [-2.49, 3.6, 23.01], [-2.86, 6.62, 22.98], [-2.68, 5.12, 21.6], [-9.07, -0.5, 21.47], [-3.51, 3.23, 21.57], [-4.58, 4.65, 21.57], [-7.97, -1.94, 21.52], [-6.07, 4.75, 20.11], [-8.32, -2.98, 20.03], [-4.23, 5.65, 20.23], [-2.47, 3.58, 20.21], [-2.89, 6.62, 19.91], [-2.5, 8.54, 28.69], [-4.68, 0.71, 28.67], [-7.87, 2.02, 28.68], [-6.03, -0.17, 28.74], [-6.52, 2.9, 28.73], [-6.28, 1.36, 27.38], [-5.45, 3.23, 27.4], [-7.1, -0.5, 27.4], [-8.19, 0.92, 27.36], [-4.37, 1.81, 27.35], [-2.5, 8.53, 25.92], [-4.71, 0.79, 25.9], [-7.84, 1.94, 25.9], [-6.1, -0.13, 25.91], [-6.45, 2.86, 25.9], [-6.28, 1.36, 24.44], [-5.47, 3.25, 24.45], [-7.08, -0.52, 24.45], [-8.18, 0.92, 24.44], [-4.37, 1.8, 24.44], [-2.5, 8.53, 23.0], [-4.71, 0.77, 23.01], [-7.84, 1.93, 23.01], [-6.1, -0.15, 22.98], [-6.46, 2.87, 22.99], [-6.29, 1.34, 21.54], [-5.46, 3.23, 21.51], [-7.08, -0.54, 21.48], [-8.18, 0.9, 21.56], [-4.38, 1.81, 21.58], [-9.64, 1.14, 20.17], [-4.69, 0.77, 20.25], [-7.9, 2.03, 20.18], [-6.03, -0.18, 20.0], [-6.5, 2.84, 20.03]], "largest_force_eV_per_A": 0.047}, "run_times": ["structure search with the learned potential PET-MAD and D3 (244 atoms): 513 s on 16 vCPUs (AMD EPYC).", "r²SCAN+rVV10 relaxation of a slab in our DFT code, 3 runs (104 to 244 atoms): 50 to 722 s each on 16 vCPUs (AMD EPYC, Intel Xeon).", "r²SCAN+rVV10 single point of a slab in our DFT code, 3 runs (104 to 244 atoms): 26 to 752 s each on 16 vCPUs (AMD EPYC, Intel Xeon)."]}